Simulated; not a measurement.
{"formula": "CuCo(SO4)2", "space_group": "P2_1/c", "property": "effective masses", "method": {"name": "r²SCAN+U without spin–orbit coupling or phonons, as the bare bands' conductivity masses, averaged over each edge's carriers at 300 K", "program": "The DFT code and BoltzTraP2 26.3.1"}, "notes": ["A carrier's mass is the harmonic mean over directions.", "The distance to the next band is the least at one k-point, among the states within 0.1 eV of the edge.", "The moments are held in their order, which a real crystal may have lost at 300 K. Another order, even of nearly the same energy, can halve or double a heavy mass.", "Values are capped at 50 mₑ. A heavier mass is only rough, and the interpolation's noise can make it far too light.", "These masses can depend strongly on the U, and with the same U two codes differed by a quarter in one of our tests. Real carriers in such a crystal may hop as small polarons, which are left out.", "Coordinates of k are in the reciprocal axes of the conventional cell.", "The remaining notes are on the crystal's structure and ground state.", "r²SCAN+U can choose the wrong magnetic order, or give one to a crystal that really has none."], "caution": "Some of these results are doubtful; see the notes after them.", "structure": {"cell": {"a": 4.843, "b": 8.45, "c": 7.97, "beta": 122.2}, "sites": [["Cu", "2a", 0, 0, 0], ["Co", "2d", 0.5, 0, 0.5], ["S", "4e", 0.1903, 0.1828, 0.7283], ["O", "4e", 0.1201, 0.6365, 0.9486], ["O", "4e", 0.1873, 0.1379, 0.2412], ["O", "4e", 0.2355, 0.1231, 0.915], ["O", "4e", 0.4685, 0.1316, 0.716]], "relaxed_in": "r²SCAN+U (U = 2.3 eV on Co)", "starting_structure": "a guess, made by putting other elements into another crystal's structure, and relaxing or resizing it with learned potentials"}, "values": {"electron_mass_mₑ": 10, "electron_masses_by_direction_mₑ": {"at 2° from c": 5.5, "along b": 9.6, "at 2° from the normal to the bc plane": "over 50"}, "electron_density_of_states_mass_mₑ": 12, "effective_density_of_conduction_states_at_300_K_per_cm3": 1e+21, "conduction_bottom_at": "zone-boundary point k = (0, 0.5, 0.5)", "distance_to_the_next_conduction_band_of_its_spin_eV": 2.14, "hole_mass_mₑ": 3.6, "hole_masses_by_direction_mₑ": {"along [10−1]": 1.8, "at 22° from the normal to the bc plane": 4.1, "along b": "over 50"}, "hole_density_of_states_mass_mₑ": 4.5, "effective_density_of_valence_states_at_300_K_per_cm3": 2.4e+20, "valence_top_at": "zone-boundary point k = (0.5, 0.5, −0.5)", "distance_to_the_next_valence_band_of_its_spin_eV": 0.06}, "ground_state": {"method": "r²SCAN+U", "program": "dft", "energy_above_hull_meV_per_atom": 0, "magnetic_order": "antiferromagnetic"}, "notes_on_the_results": {"notes": ["Electrons, whose edge lies at the zone-boundary point k = (0, 0.5, 0.5): 5.53 mₑ at 2° from c, 9.64 along b and 78 at 2° from the normal to the bc plane, with a harmonic mean of 10.1. Their density-of-states mass, with all bands and valleys, is 11.7 mₑ. At the edge's own wavevector, the next band of its spin lies 2.25 eV higher. Among the states within 0.1 eV of the edge, that vertical distance falls to about 2.14 eV.", "Holes, whose edge lies at the zone-boundary point k = (0.5, 0.5, −0.5): 1.78 mₑ along [10−1], 4.07 at 22° from the normal to the bc plane and 53 along b, with a harmonic mean of 3.64. Their density-of-states mass, with all bands and valleys, is 4.54 mₑ. At the edge's own wavevector, the next band of its spin lies 0.13 eV lower. Among the states within 0.1 eV of the edge, that vertical distance falls to about 0.06 eV.", "The gap of these bands, 1.39 eV, is well under HSE06's, 3.21, but HSE06 can overstate the gaps of such compounds, so either may be the nearer.", "The remaining notes are on the crystal's structure and ground state.", "The crystal has moments on Cu, which has no U, and in our tests on such compounds the gap in r²SCAN+U was typically a third of HSE06's."], "on_the_method": {"known_error": "We have no test on magnets or on bands as narrow as its electrons' and holes', whose masses depend strongly on the functional and the U, and whose real carriers often hop as small polarons."}}, "run_times": {"this_property": ["r²SCAN+U single point with band energies, 6 runs (24 atoms, 144 k-points, spin-polarised): from 31 s (bands at 1 k-point) to 70 s (bands at 320 k-points) on 16 vCPUs (AMD EPYC), summing to 5.0 min.", "BoltzTraP2, band interpolation and Boltzmann transport (24 atoms, 10 bands, 374 irreducible k-points): 9 s on 4 vCPUs (AMD EPYC).", "Together these used 80 vCPU-minutes."]}}